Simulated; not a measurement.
{"formula": "PtSiSb", "space_group": "Pbca", "property": "point defect", "of": {"defect": "Se on Sb's site"}, "method": {"name": "HSE06 supercell at one k-point, with the atoms held where r²SCAN left them after a search in PBEsol, and corrected for its size", "program": "VASP 6.6.1, with our DFT code for the band gap and the permittivities, and pydefect 0.10.1 for the correction", "known_error": "Twenty donors' levels were 0.13 eV from measured ones on average, but the eight deeper than 0.1 eV were 0.3 off and the worst 1.2."}, "notes": ["Only the nearest neighbours are listed, so longer bonds may be left out.", "A shallow level's depth isn't the hybrid's own, since the model takes its mass and permittivity from the study in r²SCAN."], "caution": "Some of these results are doubtful; see the notes after them.", "values": {"host_band_gap_eV": 0.38, "stable_charges": [1, 0], "transition_levels": [{"charges": "+1/0", "above_valence_band_eV": 0.38, "below_conduction_band_eV": 0.0, "kind": "shallow donor"}]}, "structure": {"cell": {"a": 6.358, "b": 6.375, "c": 11.552}, "sites": [["Pt", "8c", 0.0114, 0.1188, 0.1064], ["Si", "8c", 0.1449, 0.7344, 0.5739], ["Sb", "8c", 0.1161, 0.0066, 0.3271]], "relaxed_in": "r²SCAN", "starting_structure": "a measured one from the Crystallography Open Database"}, "ground_state": {"method": "r²SCAN", "program": "our DFT code", "energy_above_hull_meV_per_atom": 0, "magnetic_order": "none"}, "notes_on_the_results": {"notes": ["Charges from +1 to −1 were calculated, in a supercell of 96 atoms whose images lie 12.8 Å apart. There, at one mean-value k-point, away from Γ, VASP relaxed ten defect structures with PBEsol, and then, with r²SCAN, the best at each charge that the defect held. A relaxation stops, often at its first step in the second functional, once it is predicted to gain under 4 meV more in the first or 8 meV in the second, and that gain is counted. One that runs out of steps may have up to 50 meV left. The size correction (after Kumagai and Oba) uses a static permittivity of 27 to 30 by axis, from our DFT code's perturbation theory with r²SCAN. That functional gives this crystal a direct gap of only 0.39 eV, so the permittivity is a rough one, from a coarse k-mesh that avoids the points of high symmetry.", "VASP then ran HSE06 on three of the defect's structures and on the perfect cell, with the atoms held. Those are the states that were stable in r²SCAN or might become so, and the hybrid hasn't tested any other charge. The valence-band top is the perfect cell's highest level, moved by r²SCAN's step from its k-point to the true top, and the gap of 0.4 eV is HSE06's by our DFT code. These values leave out spin–orbit coupling, which widens the ground state's gap by 0.02 eV.", "As the Fermi level rises through the gap, the defect's charge goes from +1 to 0. (+1/0) is shallow: no deeper state of its electron was found, and a hydrogen-like model with a calculated band mass of 0.51 free-electron masses binds it by under 0.01 eV. No negative state was found to be stable in the gap (though the crossing (+1/−1) lies only 0.07 eV inside the conduction band).", "Counting from the valence-band top, the study from r²SCAN's energies, in the same gap, has (+1/0) shallow, under 0.01 eV from the conduction-band bottom by a hydrogen-like model.", "At a charge of +1, it has 1 Si at 2.51 Å and 3 Pt at 2.66 to 2.71 Å, where Sb had 1 Si at 2.61 Å and 3 Pt at 2.72 Å.", "This method can miss carriers that trap themselves on low-spin Co in its oxides, so it may miss one on Pt here, and a shallow level may in truth be deep. At a charge of −1 the extra electrons spread widely from each of the search's usual starting structures that settled in PBEsol, whose conduction band lies too low. So four distorted starting structures were relaxed again at a k-point where that band lies 0.26 eV higher. None gave a settled structure with those electrons localised in the gap. A DX centre isn't ruled out.", "The remaining notes are on the crystal's structure and ground state.", "The ground state's band edges weren't searched for again with spin–orbit coupling, so its gap with that may be too wide.", "Without spin–orbit coupling, a narrow gap in r²SCAN of a compound of Sb, Te, Hg or Tl can be too wide as well as too narrow."]}, "run_times": {"this_property": ["Our DFT code, r²SCAN single point (24 atoms, 18 k-points): 10 s on 4 vCPUs (AMD EPYC).", "Our DFT code, HSE06 single point with band energies, 3 runs (24 atoms, 54 k-points): from 5.7 min (bands at 14 k-points) to 9.5 min (bands at 15 k-points) on 32 vCPUs (AMD EPYC), summing to 22 min.", "Our DFT code, r²SCAN single point with band energies (24 atoms, 75 k-points, bands at 4 k-points): 38 s on 4 vCPUs (AMD EPYC).", "Our DFT code, r²SCAN DFPT permittivity and Born charges with their ground state (24 atoms, 18 k-points): 25 min on 4 vCPUs (AMD EPYC).", "Our DFT code, r²SCAN DFPT Γ-point phonons with their ground state (24 atoms, 18 k-points): 31 min on 16 vCPUs (AMD EPYC).", "pydefect, finite-size charge corrections, 12 runs: 2 to 4 s each on 4 vCPUs, summing to 27 s.", "Its runs, timed or not, include those on the perfect crystal, and the semilocal search for the defect's structures."]}}